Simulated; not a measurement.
{"formula": "RbCrUO6(NO3)", "space_group": "P2_1/c", "property": "elastic stiffness", "method": {"name": "r²SCAN, from the stresses under strains of about 1% with the atoms relaxed, at 0 K", "program": "dft", "known_error": "In our tests of r²SCAN on semiconductors and insulators without moments, the bulk modulus was typically 6% from the measured one (167 crystals), and the shear modulus 4%, mostly too high (57)."}, "notes": ["The constants are the independent ones, in Voigt's notation, with x along a and y in the plane of a and b.", "The first three moduli are a polycrystal's, as Hill's means of Reuss's and Voigt's bounds, and they give the sound speeds and the Debye temperature. The hydrostatic bulk modulus is a single crystal's, in the limit of zero pressure. The minimum conductivity is Cahill's estimate of what vibrations alone would carry in the same solid fully disordered, at high temperature, and isn't the crystal's.", "An elastically stable crystal can still have unstable vibrations.", "The values leave out spin–orbit coupling.", "The remaining notes are on the crystal's structure and ground state.", "Where empty 5f levels set the gap, that in r²SCAN can be far narrower than a hybrid functional's, and we haven't tested it against measurement.", "With spin–orbit coupling a gap in r²SCAN is usually too narrow, so it needn't be nearer the real one than the gap without."], "caution": "Some of these results are doubtful; see the notes after them.", "values": {"bulk_modulus_GPa": 20.9, "shear_modulus_GPa": 8.5, "young_modulus_GPa": 22.5, "poisson_ratio": 0.32, "elastically_stable": true, "elastic_constants_GPa": {"C11": 22.8, "C12": 15.9, "C13": 18.9, "C22": 36.4, "C23": 11.6, "C33": 45.4, "C44": 7.5, "C55": 13.9, "C66": 8.8, "C15": -2.2, "C25": 1.9, "C35": -12.5, "C46": 2.5}, "density_g_per_cm3": 3.98, "hydrostatic_bulk_modulus_GPa": 19.9, "bulk_modulus_bounds_GPa": [19.9, 21.9], "shear_modulus_bounds_GPa": [7.1, 9.9], "universal_anisotropy_index": 2.1, "bulk_over_shear_modulus": 2.45, "young_moduli_along_x_y_z_GPa": [11.1, 24.4, 21.4], "linear_compressibilities_along_x_y_z_per_TPa": [28.4, 10.9, 10.9], "longitudinal_sound_speed_km_per_s": 2.85, "transverse_sound_speed_km_per_s": 1.46, "mean_sound_speed_km_per_s": 1.64, "debye_temperature_K": 189, "minimum_lattice_thermal_conductivity_W_per_m_K": 0.48}, "structure": {"cell": {"a": 10.018, "b": 7.366, "c": 14.31, "beta": 122.61}, "sites": [["Rb", "4e", 0.1747, 0.0657, 0.1812], ["Cr", "4e", 0.3652, 0.5719, 0.3173], ["U", "4e", 0.326, 0.7031, 0.047], ["N", "4e", 0.1354, 0.1275, 0.4404], ["O", "4e", 0.053, 0.2412, 0.8948], ["O", "4e", 0.1443, 0.6729, 0.4857], ["O", "4e", 0.1799, 0.0209, 0.3921], ["O", "4e", 0.1844, 0.0856, 0.5405], ["O", "4e", 0.2325, 0.0783, 0.7776], ["O", "4e", 0.33, 0.6954, 0.2089], ["O", "4e", 0.3634, 0.7059, 0.4093], ["O", "4e", 0.459, 0.5284, 0.6265], ["O", "4e", 0.4934, 0.0787, 0.3871]], "relaxed_in": "r²SCAN", "starting_structure": "a calculated one from the Materials Project"}, "ground_state": {"method": "r²SCAN", "program": "dft", "energy_above_hull_meV_per_atom": 0, "magnetic_order": "none"}, "notes_on_the_results": {"notes": ["The crystal is so anisotropic that its polycrystal's shear modulus, and what follows from that, is only a rough guide.", "The remaining notes are on the crystal's structure and ground state.", "The ground state's band edges weren't searched for again with spin–orbit coupling, so its gap with that may be too wide."]}, "run_times": {"this_property": ["r²SCAN relaxation in a fixed cell for the elastic constants, 9 runs (52 atoms, 24 k-points): from 58 s to 3.0 min (both of those: 7 steps) on 16 vCPUs (Intel Xeon), summing to 17 min."]}}